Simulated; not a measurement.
{"material": "amorphous Ti₅₀Al₅₀", "nominal_atomic_percent": {"Al": 50, "Ti": 50}, "how_its_cells_were_made": "The learned potential PET-MAD-S 1.6 cooled 6 melts of about 100 atoms (starting temperature 1900 to 2400 K) at 61 to 230 K/ps, with its pressure corrected to DFT's, to 45% of their starting temperature, and then to 300 K in a few ps. VASP, in r²SCAN at one k-point, without spin, then relaxed each glass's atoms and volume at 0 K. So fast a quench leaves more disorder than a real glass has, and the composition may really crystallise or unmix.", "cell": "Number 3 of 6. One cell's values scatter about the glass's.", "atoms_in_the_cell": {"Al": 50, "Ti": 50}, "structure": {"method": "A learned potential's quench, relaxed in r²SCAN by VASP.", "cubic_cell_side_angstrom": 11.844, "positions_angstrom": {"Al": [[6.39, 1.47, 10.0], [0.25, 5.86, 0.93], [10.46, 9.24, 2.83], [11.15, 11.37, 4.12], [6.59, 5.13, 6.39], [3.18, 2.73, 1.06], [9.2, 1.19, 4.25], [8.16, 5.94, 11.06], [4.13, 11.03, 3.83], [8.22, 10.26, 4.29], [8.81, 7.83, 7.79], [10.82, 9.49, 8.3], [1.59, 2.36, 7.41], [5.31, 2.49, 6.08], [10.1, 7.44, 10.01], [5.42, 10.12, 5.9], [0.34, 9.14, 11.01], [3.9, 1.06, 10.88], [6.45, 3.44, 8.42], [0.91, 6.66, 10.12], [3.7, 8.11, 4.39], [0.93, 4.58, 8.51], [8.35, 5.19, 3.05], [4.48, 7.06, 1.86], [2.14, 6.61, 7.55], [6.8, 3.35, 4.13], [3.8, 4.5, 2.93], [3.96, 10.81, 8.26], [2.65, 2.98, 5.06], [3.16, 5.64, 5.24], [3.59, 5.91, 9.61], [8.53, 7.7, 3.63], [0.59, 3.4, 0.33], [5.43, 6.54, 11.34], [7.89, 9.52, 1.47], [11.01, 0.99, 7.66], [9.45, 11.65, 1.88], [6.58, 9.28, 8.1], [5.87, 1.88, 0.76], [3.0, 9.43, 1.98], [10.63, 3.66, 7.34], [8.53, 10.88, 9.21], [0.59, 8.24, 1.65], [1.32, 0.93, 11.81], [3.83, 0.05, 1.38], [5.75, 10.83, 10.15], [10.29, 3.76, 3.95], [1.77, 0.31, 9.03], [2.81, 9.56, 6.3], [9.92, 1.73, 11.74]], "Ti": [[3.79, 4.3, 7.48], [2.03, 6.53, 2.97], [2.87, 5.27, 0.35], [6.62, 0.57, 4.88], [4.9, 3.7, 10.71], [1.76, 9.08, 8.76], [11.83, 1.91, 5.19], [5.3, 9.44, 0.53], [4.46, 8.51, 9.67], [2.71, 7.89, 11.64], [7.08, 7.9, 5.8], [6.1, 4.47, 1.55], [9.84, 7.42, 0.84], [9.15, 11.36, 6.57], [5.98, 8.97, 3.31], [9.77, 9.9, 11.49], [1.26, 9.63, 3.94], [4.61, 1.86, 3.29], [0.49, 10.86, 6.48], [0.57, 4.85, 5.65], [1.13, 3.88, 2.96], [11.29, 1.72, 2.35], [10.24, 8.82, 5.56], [6.57, 0.37, 7.56], [5.79, 6.15, 4.0], [8.95, 1.95, 9.04], [11.03, 6.52, 3.47], [11.2, 11.56, 10.14], [3.33, 0.5, 6.05], [7.14, 7.03, 1.46], [8.21, 2.29, 2.01], [7.77, 3.38, 11.24], [0.38, 10.82, 1.45], [6.39, 6.52, 8.71], [9.26, 5.88, 5.75], [8.29, 2.54, 6.4], [11.67, 2.34, 9.81], [6.55, 11.66, 2.39], [4.16, 1.76, 8.43], [7.46, 8.55, 10.7], [2.42, 3.16, 10.13], [7.79, 11.83, 11.67], [1.02, 7.66, 5.46], [11.26, 6.6, 7.66], [2.81, 10.45, 11.03], [8.69, 5.02, 8.47], [10.71, 4.81, 10.41], [4.59, 7.39, 6.94], [9.91, 4.24, 1.1], [1.84, 0.76, 3.28]]}}, "density": {"method": "The volume that VASP's r²SCAN gave after the learned potential's quench.", "known_error": "Against 31 measured amorphous metals it was 3% high on average, and its root-mean-square error in a change was 9%.", "g_per_cm3": 3.74}, "resistivity": {"method": "Calculated by the Kubo–Greenwood formula, in r²SCAN without spin, by our plane-wave PAW DFT code, at 500 eV on a shifted 3×3×3 mesh. The formula's delta function is broadened to a half-width of 0.1 eV at 1/e of its height. The conductivity is averaged over the axes. The structure is VASP's relaxed one, with no thermal motion, so the temperature enters only by the Fermi function. Spin–orbit coupling, localisation beyond the cell, and a real sample's impurities, voids and surfaces are left out.", "known_error": "It narrowly missed our bar on 93 measured amorphous metals with under 40% of Mn, Fe and Co. It was about 10% low on average, and the root-mean-square error of the logarithm was 26% (32% among films), against 53% for one constant. By a split made afterwards, the 71 that are based on transition metals give 21% against 28%, with 83% of clearly different pairs in the right order, where our bar is 85%. All ten that measure over 300 µΩ cm came out at 0.4 to 0.7 of that. Only one of the 93 held nitrogen, and none was a boride or phosphide of an early transition metal.", "cautions": ["Some of these results are doubtful; see the notes after them."], "at_300_k_microohm_cm": 215.0, "at_other_broadenings_microohm_cm": {"0.05 eV": 231.0, "0.2 eV": 206.0, "0.4 eV": 191.0}, "notes_on_the_results": {"cautions": ["In this cell, the program found no broadening at which the conductivity is level at 300 K.", "The ten checked alloys that were calculated at over 200 µΩ cm came out at 0.5 to 1.4 of their measured values, and mostly too low."]}}, "density_of_states": {"method": "Our sums over the same levels, in r²SCAN without spin, by our plane-wave PAW DFT code, each broadened by exp(−x²/s²) with s = 0.15 eV, and counting both spins.", "known_error": "It wasn't checked against measurements. A measured Sommerfeld coefficient is larger than the bare one, by the electrons' coupling to vibrations and spins.", "at_the_fermi_level_per_ev_and_atom": 0.81}, "run_times": ["r²SCAN ground state and Kubo–Greenwood sums in our DFT code (100 atoms): 157 s on 16 vCPUs (AMD EPYC)."]}